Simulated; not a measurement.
{"formula": "ZnMnTiS4", "space_group": "Imma", "property": "relaxed structure and formation energy", "method": {"name": "r²SCAN", "program": "dft", "known_error": "On magnetic metals in our tests, it missed measured formation enthalpies by 0.08 eV per atom and volumes by 2% on average. Its competing phases and elements may have used one too. Put on one zero, their energies agreed within 0.13 meV per atom in nine of ten, but about one magnetic run in fifty ended in another state."}, "notes": ["A learned potential took the relaxation's first steps, and DFT finished it. No distortion of lower symmetry was looked for, except any that an order of spins or orbitals brings, so the crystal may be unstable against one.", "The hull is built from a list of measured and predicted phases of these elements, in the same method. Most of those were relaxed by a learned potential and then loosely by DFT, which in a few left the potential's cell as it was.", "In our tests the cohesive energies of 22 transition metals missed by 0.4 eV per atom on average, and a compound carries its elements' errors in proportion.", "The states at the Fermi level are averaged over about 0.1 eV.", "A label such as S1 counts that element's sites, in the structure's order.", "Our list of phases has no other structure of this formula, so none was compared.", "Without a U, r²SCAN can turn an insulating sulfide or selenide with moments into a metal, as r²SCAN did GaV₄S₈ in our tests, though most such metals had no gap in HSE06 either.", "r²SCAN can give a metal moments that are too large, or that the real one lacks, and can choose the wrong order."], "caution": "Some of these results are doubtful; see the notes after them.", "structure": {"cell": {"a": 7.11, "b": 7.142, "c": 10.411}, "sites": [["Zn", "4e", 0, 0.25, 0.6142], ["Mn", "4a", 0, 0, 0], ["Ti", "4c", 0.25, 0.25, 0.25], ["S", "8h", 0, 0.0126, 0.2495], ["S", "8i", 0.2372, 0.25, 0.0158]], "relaxed_in": "r²SCAN", "before_relaxation": {"source": "a calculated one from the Alexandria database", "space_group": "Imma", "cell": {"a": 7.102, "b": 7.227, "c": 10.324}, "sites": [["Zn", "4e", 0, 0.25, 0.6194], ["Mn", "4a", 0, 0, 0], ["Ti", "4c", 0.25, 0.25, 0.25], ["S", "8h", 0, 0.0146, 0.247], ["S", "8i", 0.2323, 0.25, 0.0117]]}}, "values": {"formation_energy_eV_per_atom": -1.189, "energy_above_hull_meV_per_atom": 54, "cohesive_energy_eV_per_atom": 4.22, "band_gap_eV": 0.0, "states_at_fermi_level_per_eV_per_atom": 0.28, "unenhanced_sommerfeld_coefficient_mJ_per_K2_per_mol_of_atoms": 0.67, "density_g_per_cm3": 3.72, "volume_Å3_per_atom": 18.88, "magnetic_order": "antiferromagnetic", "kind_of_order_is_decided_in_this_method": false, "net_moment_μB_per_formula_unit": 0.0, "dimensions_of_bonding": 3, "is_polar": false, "nearest_neighbours_Å": {"Zn–S": 2.31, "Ti–S": 2.44, "Mn–S": 2.46}, "neighbours": {"Zn": "4 S (2 at 2.31 and 2 at 2.35 Å) [ZnS₄ tetrahedron]", "Mn": "6 S (4 at 2.46 and 2 at 2.60 Å) [MnS₆ octahedron, angles 85 to 95°]", "Ti": "6 S (2 at 2.44 and 4 at 2.46 Å) [TiS₆ octahedron]", "S1": "1 Zn at 2.35 Å, 2 Ti at 2.46 Å and 1 Mn at 2.60 Å", "S2": "1 Zn at 2.31 Å, 1 Ti at 2.44 Å and 2 Mn at 2.46 Å"}, "shortest_distances_of_other_pairs_Å": {"Ti–Ti": 3.55, "Mn–Mn": 3.57, "Mn–Ti": 3.62}, "lowest_mixture_of_other_formulas": [{"formula": "TiS2", "space_group": "P-3m1", "share_of_atoms": 0.429, "formation_energy_eV_per_atom": -1.498, "structure_is_from": "the Materials Project"}, {"formula": "MnS", "space_group": "F-43m", "share_of_atoms": 0.286, "formation_energy_eV_per_atom": -1.12, "structure_is_from": "the Materials Project"}, {"formula": "ZnS", "space_group": "F-43m", "share_of_atoms": 0.286, "formation_energy_eV_per_atom": -0.982, "structure_is_from": "the Materials Project"}], "energy_above_that_mixture_meV_per_atom": 54}, "notes_on_the_results": {"notes": ["Through its 4 S, Zn shares corners with 6 Mn and 6 Ti. Through its 6 S, Mn shares edges with 2 Mn and 4 Ti, and corners with 6 Zn. Through its 6 S, Ti shares edges with 4 Mn and 2 Ti, and corners with 6 Zn.", "The formation energy is relative to hcp Zn, antiferromagnetic δ-Mn (lower in r²SCAN than its usual form), ω-Ti (lower in r²SCAN than its usual form) and orthorhombic S₈.", "The MnS in the mixture lies 45 meV per atom below its usual form, which is in space group Fm-3m (COD 9008675).", "The magnetic order is undecided, since the lowest states are too close to rank with confidence.", "It has no gap, as the valence and conduction bands overlap, by at least 0.57 eV."]}, "run_times": {"relaxation_and_ground_state": ["The learned potential PET-OMat, first guess at the structure, which DFT may not use (14 atoms): 8 s on 4 vCPUs (Intel Xeon).", "r²SCAN single point (14 atoms, 48 k-points, spin-polarised): 19 s on 4 vCPUs (AMD EPYC).", "r²SCAN single point, 15 runs (spin-polarised): from 11 s (14 atoms, 200 k-points, light settings) to 61 s (56 atoms, 64 k-points, light settings) on 16 vCPUs (AMD EPYC), summing to 5.8 min.", "r²SCAN relaxation, 2 runs (14 atoms, 144 k-points, spin-polarised): 23 s (6 steps) and 24 s (4 steps) on 16 vCPUs (AMD EPYC).", "r²SCAN single point (14 atoms, 200 k-points, spin-polarised, light settings): 22 s on 16 vCPUs (AMD EPYC).", "r²SCAN single point with band energies, 3 runs (14 atoms, 7×7×7 k-mesh, spin-polarised): from 28 s (bands at 45 k-points) to 37 s (bands at 242 k-points) on 16 vCPUs (AMD EPYC), summing to 95 s.", "Together these used 2.3 vCPU-hours."]}}